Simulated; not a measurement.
{"formula": "Ag2BeSnS4", "space_group": "I-4", "property": "spin–orbit splittings at the band edges", "method": {"name": "r²SCAN with spin–orbit coupling", "program": "dft", "known_error": "In our tests on 11 semiconductors with no atom heavier than tellurium, r²SCAN's split-off energies were typically 5% under the measured ones (in Carrier and Wei, arXiv:cond-mat/0403409), while its gaps are usually too narrow, and its spin splittings have had only one test against measurement (Sakano et al., arXiv:1205.3005)."}, "notes": ["The bands, and so the gap, were made self-consistent with spin–orbit coupling, with no atom moved.", "Coordinates of k are in the reciprocal axes of the conventional cell.", "The remaining notes are on the crystal's structure and ground state.", "r²SCAN puts Cu's and Ag's filled d levels too high, so such a compound's gap is typically 0.6 to 1.1 eV too narrow, and can close."], "values": {"r²SCAN_gap_without_the_coupling_eV": 1.41, "r²SCAN_gap_with_the_coupling_eV": 1.4, "valence_top_at": "near k = (0.03, 0, 0)", "conduction_bottom_at": "Γ", "valence_spin_splitting_meV": 7, "valence_spin_splitting_coefficient_α_eV_Å": 0.1, "conduction_spin_splitting_meV": 0, "conduction_spin_splitting_coefficient_α_eV_Å": "under 0.05"}, "structure": {"cell": {"a": 5.734, "c": 10.321}, "sites": [["Ag", "2a", 0, 0, 0], ["Ag", "2c", 0, 0.5, 0.25], ["Be", "2b", 0, 0, 0.5], ["Sn", "2d", 0, 0.5, 0.75], ["S", "8g", 0.2079, 0.2273, 0.6133]], "relaxed_in": "r²SCAN", "starting_structure": "a calculated one from the Alexandria database"}, "ground_state": {"method": "r²SCAN", "program": "dft", "energy_above_hull_meV_per_atom": 2, "magnetic_order": "none"}, "notes_on_the_results": {"notes": ["Without the coupling, the valence edge at Γ has three levels within 228 meV. With it, the second pair of levels there lies 220 meV lower than the first, and the third 242 meV lower. The closest fit to one threefold level has a split-off energy of 36 meV. That doesn't count as a value, since unrelated levels can fit so small an energy by chance.", "Without the coupling, the conduction edge isn't a threefold level that lies clear of the other bands, so it gets no split-off energy.", "Spins at the valence edge: the band's two branches lie 6.9 meV apart. The edge lies 0.034 Å⁻¹ from Γ, where time reversal makes them meet, and 1.6 meV higher than the band there. Near Γ they part by 2αk, with a linear coefficient α of 0.10 eV Å across [0 0 1] and next to nothing along it. The spins turn the opposite way to k as k goes round the point, in Dresselhaus's pattern. Their component along any one axis makes up at most 50% of their squared length, with each direction of k weighted by its splitting squared.", "Spins at the conduction edge: the band's two branches lie within 1 meV of each other. Near Γ they have no splitting that is linear in k, or one with a coefficient under 0.05 eV Å."]}, "run_times": {"this_property": ["r²SCAN+SOC single point with band energies (8 atoms, 4×4×4 k-mesh, with a search for the band edges): 62 s on 16 vCPUs (AMD EPYC)."]}}